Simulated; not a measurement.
{"material": "amorphous SiO₂/largely crystalline HfO₂ with an oxide layer of Mo, at 10.9×10¹⁴ cations/cm²", "family": "thinner and thicker dipole layers between amorphous silica and largely crystalline hafnia", "design": {"dopant": "Mo", "codopant": null, "share": 50, "cations": 12}, "added_cations_1e14_per_cm2": {"Mo": 10.88}, "method": "Learned potentials made this structure. NEP89 quenched the two films, and PET-MAD relaxed them, and then, with every mass set to 25 u, melted the middle of the stack at 5000 K, held it at 3200 K for 4.5 ps, cooled it to 1400 K in 9 ps and then to 100 K, and relaxed it. r²SCAN at 500 eV (PAW, Γ point, dipole correction) then relaxed it for up to 12 steps, towards 0.12 eV/Å. Atoms tagged 0 stayed where the potentials put them, and those tagged 2 moved as one body. The undoped stacks' and crystalline oxides' values were calculated beforehand in the DFT code, with the same PAW files. A threshold shift is the vacuum step of a blank, which is the same stack with a layer of HfO₂, less this stack's. The blank's layer has as many cations as this one. What HSE06 adds to the blank is taken from a blank with eight. No cell was tested for whether bonds still join the silica to the hafnia.", "check_against_measurements": "At this dose the method failed its check. With La, Al and Y, mean shifts from the blank were 0.37 V off, where predicting no shift gives 0.29, though the three came out in the measured order. From the stack with no layer, which wasn't the check's zero, they were 0.20 V off. The measured values were interpolated or scaled from other doses, and the other elements and quantities are unchecked at this one. No measured shift was compared for Mo.", "limits": "There is no silicon channel, gate metal or fixed charge, and the layer was put at the interface by hand. The potentials have no explicit long-range electrostatics. PET-MAD's energies favour large dipoles more than r²SCAN's do, so it probably exaggerates differences between layers. The slab's free faces can set its gap. The melt's height is fixed by an assumed volume for each oxide, which the added thickness mostly repeats.", "note": "This is one small glass. Its step scatters from glass to glass by 0.6 to 1.2 V, depending on the layer, so only the mean of many is a prediction. A state's shares are as the DFT code divides it among the atoms, and another division would give other shares.", "zero_of_the_shifts": "The blank only adds HfO₂ to HfO₂, which should shift nothing, yet its vacuum step lies 0.41 ± 0.05 V from that of the stack with no layer, for an unknown cause. So the zero of these shifts is unsure by about that much, and those from the blank were mostly more negative than the measured ones.", "threshold_shift_of_all_cells_V": {"mean": -0.455, "standard_error": 0.092, "cells": 126, "mean_from_the_stack_with_no_layer": -0.041}, "r2SCAN": {"vacuum_step_hafnia_less_silica_eV": 0.428, "slab_gap_eV": 0.373, "highest_filled_state_shares": {"Si": 0.0, "O": 0.96, "Hf": 0.04, "Mo": 0.0}, "lowest_empty_state_shares": {"Si": 0.01, "O": 0.38, "Hf": 0.0, "Mo": 0.61}, "threshold_shift_V": -2.148, "largest_force_left_eV_per_angstrom": 0.107, "dopants": {"Mo": {"effective_coordination_number": 4.12, "oxygen_bond_angstrom": 1.803, "share_of_its_oxygens_on_Si": 0.22, "share_of_its_oxygens_on_Hf": 0.35}}, "Si_O_Si_bridges": 43, "oxygens_on_one_Si": 10, "O_O_bonds": 0}, "structure_from_the_learned_potentials": {"cell_angstrom": [10.5, 10.5, 33.0], "elements": "Si O O Si Si O O O O Si O O O Si O Si O Si O O O O Si O Si Si Si Si O O Si O O O Si Si Si Si O O O O Si O O O Si O O O O O O O O Si O O O O O O O O O Si O Si O Si O Si O O O Hf O O Hf O Hf Hf Hf O O Hf Hf O Hf O O O Hf O Hf O O O O O Hf Hf O O Hf O Hf O O O O O O Hf Hf O O Hf O O O O O Hf O Hf O O O Hf O Hf O O O Hf Hf O O Hf O O O O O O O O O O O O O Mo O Mo O O O O O O O O O Mo Mo O O O O O Mo Mo O O Mo O Mo O Mo O O O O O Mo Mo O O Mo O", "tags": "011110101110101011011100011100110011010010000101001111111101111000100001212211212121211222211211112122212211112111122122121122222212211212112121111111111111111111111111111111111111111111111111", "positions_angstrom": [[6.169, 8.598, 8.486], [0.229, 0.266, 11.631], [9.986, 3.186, 9.683], [9.523, 10.066, 10.866], [3.527, 2.38, 15.996], [3.147, 6.063, 6.726], [3.69, 6.313, 10.71], [7.966, 6.501, 5.983], [5.554, 8.05, 9.865], [4.456, 6.613, 13.667], [6.258, 1.252, 17.314], [3.481, 0.656, 8.146], [4.558, 3.125, 16.992], [1.668, 5.991, 7.417], [8.172, 7.129, 10.692], [1.436, 3.488, 6.117], [1.813, 9.596, 13.227], [1.452, 0.556, 12.624], [7.749, 8.847, 8.677], [0.578, 4.017, 14.592], [4.943, 1.17, 10.184], [1.494, 7.49, 11.45], [9.06, 3.06, 6.463], [9.16, 4.525, 7.107], [2.323, 1.757, 8.334], [0.092, 3.987, 10.944], [4.698, 3.542, 13.381], [2.076, 6.348, 10.449], [2.502, 4.258, 5.104], [5.231, 5.897, 5.326], [8.812, 7.858, 9.384], [9.406, 4.721, 11.73], [0.892, 1.212, 8.855], [1.892, 6.64, 8.896], [4.618, 7.61, 11.058], [0.155, 2.828, 13.571], [6.396, 6.218, 6.47], [2.439, 8.35, 12.459], [6.425, 4.864, 7.408], [9.197, 1.808, 7.496], [7.486, 5.842, 12.81], [5.918, 7.503, 7.326], [6.14, 3.351, 6.83], [2.119, 2.193, 6.781], [5.834, 2.175, 7.9], [2.896, 2.668, 9.596], [3.899, 4.96, 5.754], [3.655, 8.844, 11.484], [10.445, 3.09, 5.523], [4.702, 3.563, 6.081], [1.599, 5.626, 16.564], [2.73, 1.092, 11.793], [1.311, 4.971, 10.642], [0.734, 3.014, 12.072], [4.166, 5.049, 13.575], [3.712, 2.004, 10.873], [4.338, 3.104, 11.874], [8.948, 0.737, 9.894], [7.493, 2.953, 5.948], [5.14, 6.907, 15.107], [3.032, 7.371, 13.609], [10.001, 8.832, 9.904], [8.485, 9.383, 11.951], [9.209, 6.753, 8.314], [0.376, 6.528, 6.496], [5.028, 0.92, 8.565], [7.93, 7.963, 14.377], [9.854, 1.72, 8.979], [5.696, 10.062, 8.065], [9.309, 6.097, 6.866], [1.32, 4.409, 7.477], [0.988, 4.153, 16.147], [7.302, 10.137, 26.078], [3.568, 9.882, 22.737], [2.048, 2.402, 27.844], [5.553, 3.773, 26.368], [7.788, 3.683, 21.9], [9.051, 8.925, 24.07], [3.804, 6.357, 27.471], [7.79, 6.8, 22.804], [2.052, 3.772, 26.371], [9.668, 7.782, 22.344], [9.052, 9.023, 26.371], [1.628, 1.256, 23.932], [5.555, 5.212, 27.894], [7.316, 2.69, 23.808], [1.241, 5.35, 20.824], [7.301, 7.611, 25.887], [0.304, 6.358, 27.471], [0.299, 7.61, 25.886], [9.052, 7.653, 27.844], [5.777, 8.754, 24.196], [10.458, 0.04, 23.682], [5.554, 10.462, 27.894], [8.52, 1.956, 21.04], [3.769, 6.942, 23.549], [10.008, 1.653, 22.369], [9.114, 3.632, 24.236], [2.049, 7.652, 27.846], [1.754, 8.855, 24.151], [2.051, 9.022, 26.372], [7.304, 6.358, 27.47], [3.797, 7.61, 25.888], [3.941, 2.568, 22.661], [0.302, 1.109, 27.469], [0.302, 10.136, 26.08], [0.491, 3.046, 23.59], [4.834, 6.968, 18.189], [7.099, 6.933, 16.915], [5.888, 9.3, 19.349], [0.298, 2.36, 25.884], [9.902, 5.819, 21.724], [8.593, 4.69, 19.334], [7.886, 5.581, 21.199], [5.868, 7.511, 22.614], [9.052, 10.461, 27.894], [3.796, 2.36, 25.885], [4.584, 6.154, 20.184], [0.304, 4.887, 26.081], [2.053, 10.461, 27.895], [2.179, 4.049, 24.201], [5.55, 2.403, 27.84], [1.452, 7.306, 21.88], [3.98, 4.438, 23.19], [2.055, 5.21, 27.896], [3.803, 1.109, 27.469], [9.049, 2.403, 27.84], [3.802, 4.886, 26.081], [5.55, 7.653, 27.842], [9.052, 3.774, 26.368], [2.552, 6.384, 19.104], [7.303, 1.11, 27.467], [3.802, 10.136, 26.081], [0.042, 9.522, 22.036], [5.68, 3.858, 24.225], [5.552, 9.024, 26.37], [3.744, 1.108, 23.897], [7.298, 2.362, 25.884], [0.886, 3.736, 21.795], [7.189, 10.17, 23.714], [9.053, 5.212, 27.894], [8.709, 0.897, 24.335], [7.303, 4.889, 26.078], [8.258, 0.104, 20.227], [3.405, 0.774, 16.248], [1.983, 1.35, 20.903], [6.298, 3.541, 13.66], [0.93, 9.97, 15.856], [3.173, 5.181, 21.414], [9.934, 7.153, 12.885], [9.022, 2.79, 13.489], [1.888, 3.777, 19.33], [7.223, 3.402, 11.203], [2.788, 8.21, 22.804], [4.48, 1.761, 19.436], [1.348, 2.101, 19.553], [10.052, 7.302, 16.708], [8.664, 5.406, 15.219], [8.829, 7.794, 20.504], [3.4, 8.582, 16.517], [1.404, 8.619, 18.136], [2.088, 3.013, 16.384], [7.337, 3.862, 17.071], [8.199, 9.287, 18.044], [10.221, 3.924, 17.144], [7.452, 9.042, 19.968], [5.094, 7.845, 16.703], [5.985, 9.3, 16.623], [7.194, 1.253, 22.333], [0.072, 6.197, 19.108], [7.305, 2.489, 19.308], [5.39, 7.212, 12.45], [2.163, 10.033, 16.948], [7.837, 4.026, 12.623], [10.038, 2.303, 19.603], [5.547, 5.498, 22.054], [8.363, 7.545, 12.548], [5.326, 4.359, 19.304], [5.531, 2.729, 18.565], [6.521, 6.939, 20.349], [8.496, 6.964, 15.855], [1.633, 0.845, 18.202], [4.188, 7.829, 21.285], [3.923, 2.607, 14.453], [8.9, 1.585, 17.402], [8.051, 10.456, 15.386], [1.202, 6.83, 17.974], [7.72, 0.232, 17.015], [5.725, 0.997, 24.273], [0.926, 1.431, 13.908], [8.648, 3.443, 18.05], [6.937, 9.136, 21.895]]}, "structure_after_r2SCAN": {"cell_angstrom": [10.5, 10.5, 33.0], "elements": "Si O O Si Si O O O O Si O O O Si O Si O Si O O O O Si O Si Si Si Si O O Si O O O Si Si Si Si O O O O Si O O O Si O O O O O O O O Si O O O O O O O O O Si O Si O Si O Si O O O Hf O O Hf O Hf Hf Hf O O Hf Hf O Hf O O O Hf O Hf O O O O O Hf Hf O O Hf O Hf O O O O O O Hf Hf O O Hf O O O O O Hf O Hf O O O Hf O Hf O O O Hf Hf O O Hf O O O O O O O O O O O O O Mo O Mo O O O O O O O O O Mo Mo O O O O O Mo Mo O O Mo O Mo O Mo O O O O O Mo Mo O O Mo O", "tags": "011110101110101011011100011100110011010010000101001111111101111000100001212211212121211222211211112122212211112111122122121122222212211212112121111111111111111111111111111111111111111111111111", "positions_angstrom": [[6.169, 8.598, 8.486], [0.254, 0.224, 11.622], [10.007, 3.173, 9.703], [9.532, 10.048, 10.866], [3.622, 2.261, 16.032], [3.147, 6.063, 6.726], [3.744, 6.257, 10.665], [7.966, 6.501, 5.983], [5.584, 8.033, 9.869], [4.503, 6.533, 13.685], [6.298, 1.057, 17.418], [3.481, 0.656, 8.146], [4.662, 2.957, 17.039], [1.668, 5.991, 7.417], [8.184, 7.102, 10.695], [1.436, 3.488, 6.117], [1.84, 9.517, 13.212], [1.483, 0.478, 12.618], [7.749, 8.847, 8.677], [0.638, 3.908, 14.652], [4.956, 1.139, 10.182], [1.556, 7.42, 11.448], [9.06, 3.06, 6.463], [9.16, 4.525, 7.107], [2.323, 1.757, 8.334], [0.158, 3.949, 10.963], [4.758, 3.465, 13.404], [2.128, 6.294, 10.432], [2.502, 4.258, 5.104], [5.231, 5.897, 5.326], [8.803, 7.849, 9.39], [9.499, 4.705, 11.767], [0.892, 1.212, 8.855], [1.892, 6.64, 8.896], [4.67, 7.541, 11.062], [0.221, 2.763, 13.586], [6.396, 6.218, 6.47], [2.489, 8.271, 12.47], [6.425, 4.864, 7.408], [9.197, 1.808, 7.496], [7.574, 5.802, 12.804], [5.918, 7.503, 7.326], [6.14, 3.351, 6.83], [2.119, 2.193, 6.781], [5.834, 2.175, 7.9], [2.909, 2.644, 9.609], [3.899, 4.96, 5.754], [3.713, 8.769, 11.512], [10.445, 3.09, 5.523], [4.702, 3.563, 6.081], [1.642, 5.496, 16.619], [2.752, 1.02, 11.778], [1.385, 4.905, 10.612], [0.81, 2.984, 12.09], [4.21, 4.97, 13.592], [3.725, 1.96, 10.884], [4.365, 3.031, 11.901], [8.961, 0.73, 9.902], [7.493, 2.953, 5.948], [5.18, 6.834, 15.121], [3.081, 7.296, 13.622], [10.001, 8.818, 9.897], [8.493, 9.356, 11.947], [9.209, 6.753, 8.314], [0.376, 6.528, 6.496], [5.028, 0.92, 8.565], [8.003, 7.862, 14.401], [9.854, 1.72, 8.979], [5.696, 10.062, 8.065], [9.309, 6.097, 6.866], [1.32, 4.409, 7.477], [1.057, 4.015, 16.212], [7.248, 9.918, 26.176], [3.521, 9.681, 22.83], [1.994, 2.182, 27.941], [5.498, 3.554, 26.466], [7.753, 3.465, 21.976], [9.016, 8.706, 24.158], [3.75, 6.138, 27.569], [7.774, 6.6, 22.871], [1.998, 3.552, 26.468], [9.67, 7.572, 22.464], [8.997, 8.804, 26.469], [1.595, 1.047, 24.037], [5.5, 4.992, 27.992], [7.267, 2.483, 23.913], [1.207, 5.129, 20.927], [7.246, 7.392, 25.984], [0.25, 6.139, 27.569], [0.245, 7.391, 25.984], [8.998, 7.434, 27.942], [5.741, 8.541, 24.276], [10.426, -0.174, 23.813], [5.499, 10.242, 27.992], [8.52, 1.751, 21.158], [3.716, 6.734, 23.644], [9.988, 1.442, 22.484], [9.058, 3.423, 24.324], [1.995, 7.432, 27.944], [1.702, 8.632, 24.241], [1.997, 8.803, 26.47], [7.249, 6.139, 27.568], [3.742, 7.391, 25.985], [3.883, 2.352, 22.776], [0.248, 0.89, 27.566], [0.248, 9.917, 26.178], [0.439, 2.835, 23.714], [4.884, 6.738, 18.224], [7.128, 6.758, 16.944], [5.943, 9.011, 19.337], [0.244, 2.141, 25.982], [9.876, 5.617, 21.798], [8.727, 4.416, 19.475], [7.889, 5.352, 21.292], [5.83, 7.268, 22.732], [8.998, 10.242, 27.992], [3.741, 2.141, 25.983], [4.578, 5.935, 20.299], [0.249, 4.668, 26.179], [1.998, 10.241, 27.993], [2.117, 3.849, 24.294], [5.495, 2.184, 27.938], [1.42, 7.095, 21.961], [3.925, 4.215, 23.307], [2.001, 4.991, 27.994], [3.748, 0.89, 27.567], [8.995, 2.184, 27.938], [3.748, 4.667, 26.179], [5.495, 7.433, 27.94], [8.998, 3.555, 26.466], [2.618, 6.224, 19.149], [7.248, 0.89, 27.565], [3.747, 9.917, 26.179], [0.01, 9.318, 22.147], [5.629, 3.646, 24.318], [5.497, 8.805, 26.468], [3.699, 0.9, 24.031], [7.243, 2.143, 25.982], [0.837, 3.533, 21.887], [7.159, 9.963, 23.843], [8.999, 4.992, 27.992], [8.676, 0.678, 24.454], [7.249, 4.67, 26.176], [8.199, -0.078, 20.301], [3.458, 0.642, 16.253], [1.982, 1.146, 21.005], [6.366, 3.502, 13.633], [1.059, 9.813, 15.859], [3.136, 4.971, 21.5], [9.999, 7.176, 12.825], [9.088, 2.732, 13.455], [1.885, 3.573, 19.424], [7.326, 3.353, 11.179], [2.753, 8.015, 22.904], [4.483, 1.554, 19.496], [1.379, 1.888, 19.642], [10.068, 7.16, 16.742], [8.712, 5.296, 15.222], [8.816, 7.602, 20.586], [3.505, 8.466, 16.614], [1.457, 8.467, 18.159], [2.182, 2.889, 16.42], [7.461, 3.754, 17.153], [8.282, 9.117, 18.118], [10.303, 3.74, 17.209], [7.436, 8.831, 20.149], [5.215, 7.66, 16.784], [6.085, 9.132, 16.707], [7.222, 1.017, 22.433], [0.11, 6.074, 19.178], [7.324, 2.322, 19.384], [5.432, 7.119, 12.453], [2.274, 9.881, 16.981], [7.911, 3.975, 12.611], [10.084, 2.019, 19.699], [5.494, 5.279, 22.162], [8.408, 7.522, 12.557], [5.318, 4.143, 19.392], [5.567, 2.519, 18.657], [6.511, 6.682, 20.451], [8.542, 6.843, 15.888], [1.742, 0.638, 18.248], [4.198, 7.612, 21.38], [4.028, 2.512, 14.489], [8.94, 1.413, 17.523], [8.171, 10.276, 15.507], [1.273, 6.671, 18.066], [7.764, 0.024, 17.129], [5.696, 0.793, 24.349], [0.964, 1.349, 13.901], [8.732, 3.234, 18.126], [6.883, 8.93, 21.973]]}, "run_times": ["melt and quench of 2 cells with the learned potential PET-MAD, 64 runs (192 atoms): 2,609 to 7,186 s each on 4 vCPUs (AMD EPYC, Intel Xeon).", "r²SCAN relaxation, 127 runs (192 atoms): 134 to 1,825 s each on 16 vCPUs (AMD EPYC, Intel Xeon).", "HSE06 single point, 4 runs (192 atoms): 673 to 874 s each on 16 vCPUs (AMD EPYC)."]}